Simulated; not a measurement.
{"formula": "MgPtO3", "space_group": "R3c", "property": "lattice thermal conductivity", "of": {"temperature_K": 600}, "method": {"name": "the phonons' Boltzmann equation with three-phonon, four-phonon and isotope scattering, and wave-like tunnelling between branches, on forces from r²SCAN", "program": "The DFT code, phono3py 4.13 and FourPhonon 1.3, with our own scripts for the force constants", "known_error": "In our test of r²SCAN near 300 K on 44 crystals that are bonded in three dimensions, it lay typically 13% above single crystals' measured values and 50% above polycrystals', and one in ten was off by a factor of 2."}, "notes": ["The conductivity is a mean over directions, for the perfect lattice as it is at 0 K, whether or not that survives to this temperature.", "The force constants were fitted to the forces in 142 randomly displaced supercells, with Born charges found by perturbation theory with r²SCAN.", "The strongest bonds set the cubic forces' share, which says little of a loosely held atom.", "The carriers' medians are weighted by the heat that each mode carries, and that of the free path needn't be the product of the other two. These medians follow whichever modes still carry the heat, so more scattering can raise them.", "Branches are counted from the lowest at each wavevector.", "The phonons' mesh has 1,089 wavevectors, and a listed mode's share of the heat is that of all its equivalent wavevectors together. The modes nearest Γ also stand for the longer waves that the mesh misses, so their shares, and those of the lowest frequencies, depend on the mesh.", "Tunnelling between branches is in the conductivity, and is left out of the shares of the heat and of the medians.", "The crystal is taken as perfectly ordered, and any mixing of its elements on one kind of site, as in a solid solution, would usually lower the conductivity, and greatly if their masses differ widely.", "Wavevectors q are in the reciprocal axes of the conventional cell.", "The values leave out spin–orbit coupling.", "The remaining notes are on the crystal's structure and ground state.", "In our tests on compounds of Rh, Ir, Pd, Pt or Au with oxygen or a halogen, the gap in r²SCAN was typically 30 to 50% narrower than HSE06's, which may itself be too wide."], "values": {"conductivity_W_per_m_K": 16, "conductivity_by_axis_W_per_m_K": {"a": 15, "b": 15, "c": 19}, "isotopically_pure_conductivity_W_per_m_K": 16, "conductivity_in_100_nm_grains_W_per_m_K": 9.8, "conductivity_by_axis_within_one_100_nm_grain_W_per_m_K": {"a": 9.3, "b": 9.3, "c": 11}, "frequency_below_which_heat_is_carried_in_100_nm_grains_cm-1": {"50%": 106, "90%": 265}, "percent_of_heat_by_the_lowest_three_branches_in_100_nm_grains": 78, "lattice_thermal_diffusivity_mm2_per_s": 4.5, "isochoric_heat_capacity_MJ_per_m3_K": 3.6, "heat_carriers": {"median_free_path_nm": 49, "median_speed_km_per_s": 3.3, "median_lifetime_ps": 14, "percent_of_heat_capacity_that_carries_half_the_heat": 1.2}, "frequency_below_which_heat_is_carried_cm-1": {"50%": 81, "90%": 169}, "percent_of_heat_by_frequency_cm-1": {"0 to 50": 29, "50 to 100": 34, "100 to 150": 24, "150 to 200": 7, "200 to 250": 0, "250 to 300": 3, "over 300": 4}, "percent_of_heat_by_branch": {"1": 36, "2": 20, "3": 30, "4": 3, "5": 2, "6": 2, "7 to 30": 7}, "modes_that_carry_the_most_heat": [{"branch": 3, "at": "q = (1/11, 0, 0)", "equivalent_wavevectors": 6, "frequency_cm-1": 42, "speed_km_per_s": 6.2, "lifetime_ps": 66, "percent_of_heat": 5.5}, {"branch": 3, "at": "q = (0, 0, 1/3)", "equivalent_wavevectors": 2, "frequency_cm-1": 46, "speed_km_per_s": 5.5, "lifetime_ps": 160, "percent_of_heat": 4.8}, {"branch": 1, "at": "q = (1/11, 0, 1/3)", "equivalent_wavevectors": 6, "frequency_cm-1": 30, "speed_km_per_s": 2.9, "lifetime_ps": 150, "percent_of_heat": 2.7}, {"branch": 1, "at": "q = (1/11, 0, 0)", "equivalent_wavevectors": 6, "frequency_cm-1": 23, "speed_km_per_s": 3.5, "lifetime_ps": 99, "percent_of_heat": 2.6}, {"branch": 1, "at": "q = (0, 1/11, 1/3)", "equivalent_wavevectors": 6, "frequency_cm-1": 31, "speed_km_per_s": 3.2, "lifetime_ps": 110, "percent_of_heat": 2.5}, {"branch": 3, "at": "q = (1/11, 1/11, 0)", "equivalent_wavevectors": 6, "frequency_cm-1": 71, "speed_km_per_s": 5.7, "lifetime_ps": 31, "percent_of_heat": 1.8}, {"branch": 1, "at": "q = (1/11, 1/11, 1/3)", "equivalent_wavevectors": 12, "frequency_cm-1": 43, "speed_km_per_s": 3.3, "lifetime_ps": 46, "percent_of_heat": 1.8}, {"branch": 3, "at": "q = (1/11, 0, 1/3)", "equivalent_wavevectors": 6, "frequency_cm-1": 65, "speed_km_per_s": 5.8, "lifetime_ps": 23, "percent_of_heat": 1.8}], "heat_capacity_weighted_anharmonic_linewidth_percent_of_frequency": 1.4, "cubic_forces_at_classical_thermal_displacements_percent_of_harmonic": 19, "four_phonon_percent_of_heat_carrying_phonons_scattering": 6, "tunnelling_percent_of_conductivity": 2}, "structure": {"cell": {"a": 5.149, "c": 13.722}, "sites": [["Mg", "6a", 0, 0, 0], ["Pt", "6a", 0, 0, 0.2027], ["O", "18b", 0.0348, 0.3631, 0.273]], "relaxed_in": "r²SCAN", "starting_structure": "a calculated one from the Open Quantum Materials Database"}, "ground_state": {"method": "r²SCAN", "program": "dft", "energy_above_hull_meV_per_atom": 21, "magnetic_order": "none"}, "notes_on_the_results": {"notes": ["The conductivity would be 6% higher without four-phonon scattering, and 1% lower in the relaxation-time approximation.", "Our own correction for the longest sound waves, which phono3py's mesh samples poorly, gives 11% of the conductivity.", "The grains' walls are taken to scatter every phonon. The conductivity in grains includes 0.34 W/(m K) of tunnelling, which was calculated again with the walls' scattering added to the modes' widths. The values by axis within one grain include tunnelling.", "By the fitted force constants, the lowest optical mode at Γ is 195 cm⁻¹, moving the atoms mostly along c, with 83% of its kinetic energy on Pt and 14% on Mg; and the lowest mode of the waves that double the cell, at q = (0, 1/2, 1), is 109 cm⁻¹, with 79% of its kinetic energy on Pt and 14% on O. A mode can be low because its atoms are heavy, so these shares needn't show which atom is held most loosely.", "A separate calculation of its harmonic spectrum, by frozen waves, found no imaginary mode at its own wavevectors."]}, "run_times": {"this_property": ["Drawing of randomly displaced supercells: 2 s on 4 vCPUs (AMD EPYC).", "r²SCAN single point, 76 runs: from 7 s (40 atoms, 18 k-points) to 18 s (50 atoms, 3×3×3 k-mesh) on 16 vCPUs (AMD EPYC), summing to 13 min.", "r²SCAN single point, 70 runs: from 15 s (30 atoms, 18 k-points) to 29 s (40 atoms, 16 k-points) on 4 vCPUs (AMD EPYC), summing to 24 min.", "r²SCAN DFPT permittivity and Born charges with their ground state (10 atoms, 162 k-points, further k-points of its own for the field's response): 15 s on 16 vCPUs (AMD EPYC).", "phono3py and FourPhonon, phonon Boltzmann transport with three-phonon scattering and randomly sampled four-phonon processes, after a fit of force constants to given forces (10 atoms, 1,089 three-phonon q-points): 4.7 min on 16 vCPUs (AMD EPYC).", "Together these used 6.5 vCPU-hours."]}}